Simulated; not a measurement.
{"title": "A matched pair for the selective deposition of Ru: Ru(EtCp)₂, with no inhibitor, on F-covered TiN and on SiOCH", "precursor": "Ru(EtCp)₂ [bis(ethylcyclopentadienyl)ruthenium]", "co-reactant": "H₂ [hydrogen]", "series": ["Selective deposition: Ru(EtCp)₂ [bis(ethylcyclopentadienyl)ruthenium], with no inhibitor, on two surfaces. The first is each member in turn, and the second is methylated amorphous SiO₂ (a model of SiOCH), with 2.8 Si–CH₃ and 1.4 OH per nm²"], "method": "Plane-wave PAW DFT, on periodic slabs. Learned potentials quenched any glass and proposed the poses and paths, and r²SCAN+rVV10 refined the lowest, so it gives the structures, bond lengths and charges. The other functionals' energies are single points on those structures, with hybrids only where the slab has a gap. A lower pose or path may exist, and only a few sorts of first reaction were searched.", "known_errors": "Such calculations failed our test of whether they predict a measured selectivity. A kinetic rule, which we fixed beforehand, turned their energies into a call of growth on one surface, on the other, or with no selectivity. It was right for 22 of 50 published cases (44%), where always saying “no selectivity” is right for 25. Of the 25 selective cases it got 6 and had 3 backwards, and it called 9 of the other 25 selective. Where all the functionals agreed it was right for 19 of 38. On 24 further cases it got 11, as does that same guess. This tests the slabs, the energies and that rule together, and says nothing of any one energy's accuracy. The simpler comparisons of rates that are given here weren't tested themselves, and neither they nor the methods' agreement should be read as a forecast of whether or where a film grows. Each surface is one small, ideal patch, which is taken to stay as it is. A rate is that of the most reactive site that was found, however scarce, so a face with few such sites can seem as reactive as one with many. Steps, grain boundaries, dirt, later reactions, the precursor's decomposition in the gas and the growth of nuclei are left out, so a ratio of first steps' rates isn't a film's selectivity. This method's transition states missed our check against measurements: r²SCAN+rVV10 put 18 of 19, mostly of small molecules on silicon and metals, lower against the gas than experiments do, and was off by 0.38 eV on average (76% of their mean size, or 3.7 decades in a rate at 250 °C), and rev-vdW-DF2 by 0.30 eV (59%). A second check judged r²SCAN+rVV10's mean errors by pass marks that we fixed beforehand. Its measurements are mostly of small molecules, and its desorptions mostly of weakly bound ones, near 200 K. The 55 free-energy barriers to desorption from metals were 22% off, mostly too high, which passes, but is no better than guessing one value for all (rev-vdW-DF2 was 30% off, mostly too low, and misses). Without Au and Ag r²SCAN+rVV10's error is 32%, which would miss. The 31 on bare oxides and graphite were 18% off, which passes (rev-vdW-DF2 was 29% off, and misses). The 20 prefactors of desorption were 1.5 decades off, mostly too high, which only just passes, but is no better than guessing one value for all. The 16 free-energy barriers to a first reaction on metals were 26% off, mostly too low, which misses (rev-vdW-DF2 was 26% off, mostly too low, and misses). The 14 free-energy barriers to a layer's decomposition on metals were 51% off, mostly too high, which misses, and is no better than guessing one value for all (rev-vdW-DF2 was 50% off, and misses). The worst was four times too high, in a perfect layer that left its fragments no free site, and 3 more layers gave no value. The 10 chances that a precursor reacts at a collision were 4.2 decades off, too high in 8, which misses, and is no better than guessing one value for all (rev-vdW-DF2 was 4.0 decades off, too high in 8, and misses). About half of those references are our estimates from the dose that saturates a face, whereas the calculation is for its best site. The 12 chances that H₂ or CH₄ reacts at a collision with a metal were 1.6 decades off, too high in 12, which passes (rev-vdW-DF2 was 1.0 decades off, too high in 10, and passes). The 43 full layers' densities were 27% off, which misses. On metals the outcome was right for 42 of 43 molecules that react on heating, and 18 of 27 that leave whole, which misses. Another 5 of its slowest cases hadn't ended. No rate was checked for a precursor of Mo, Ru or Hf, on a native oxide, or for any precursor on a layer. The SiOCH slab may not be in its lowest form. ", "definitions": "Energies are electronic ones, in eV, with no zero-point term. A binding energy, a top and a reaction energy count from the surface and the molecule apart, and are negative where they lie lower. A reaction's top is its highest saddle, or what stands in for one, and its products may lie higher still. Its barrier is that top above the whole molecule's bound state, as it's given. No barrier was searched between that state and the gas or a path's start, so the desorption barrier is taken as the binding's size. A reaction's values are those of the site where its path was followed, and its product may lie lower at another. A table of the fastest reaction's rates takes each method's own fastest at each temperature. A star marks what is bound to the surface, and ·H a molecule or ligand that has taken up a hydrogen.", "rates": {"about": "Rates are by transition-state theory, from each named method's energies on r²SCAN+rVV10's structures, with a value for each temperature. The spread is the range of the methods' logarithms. rev-vdW-DF2 and optB88-vdW are close kin, so their agreement shows little. Gases are ideal, with their translation, rigid rotation, symmetry number and spin. Calculated vibrations are r²SCAN+rVV10's harmonic ones, of the whole molecule and of the surface's light atoms that it engages. A small imaginary one counts as real, and any under 50 cm⁻¹ is raised to that. Every site is taken to cover 0.2 nm², to match the calculated one, to ignore its neighbours and to trap each molecule that strikes it while it's empty. Desorption follows from that by detailed balance. “At once” marks a constant over kT/h, about 10¹³ s⁻¹, where this theory fails and no spread is given. A reaction's rate is how fast an unreacted site is converted for good, if that were its only reaction. A product can fall back until its by-product leaves, or until a further step uses it up, which is assumed to take a second. Only the time that a site spends unreacted is counted, so a rate can exceed that step's. The rate includes the wait for a molecule, so it can't exceed the collisions, and methods that all reach that limit may still differ on the barrier. Tunnelling, other conformers and a weakly bound molecule's free gliding are left out, so the spread isn't the whole error. These are single steps on an ideal face, and not rates of growth.", "celsius": [150, 250, 350], "pressures_Pa": {"precursor": 10, "co-reactant": 100}}, "surfaces": {"F-covered TiN": {"is": "TiN(111), with a full layer of F in the places of the next N", "note": "The full, ordered layer is an idealised ending.", "work_function_eV": {"r²SCAN+rVV10": 4.31}}, "SiOCH": {"is": "methylated amorphous SiO₂ (a model of SiOCH), with 2.8 Si–CH₃ and 1.4 OH per nm²", "note": "This is one patch of 1.5 nm² of one glass, whose sites differ from each other and from other patches'. It has strained small rings, and hollows about 5 Å deep. Its methyls are all on top, where a real low-k film also has them inside, and often pores.", "slab's_band_edges_from_the_vacuum_eV": {"r²SCAN+rVV10": {"highest_filled": -7.73, "lowest_empty": -1.43}, "HSE06-D3(BJ)": {"highest_filled": -8.57, "lowest_empty": -1.24}}}}, "precursor_on_the_clean_surfaces": {"F-covered TiN": {"cell": "0.93 nm², 108 atoms before the gas, 3×3 k-points and 570 eV", "whole_molecule": {"held_by": "no bond or hydrogen bond, going by distances", "shortest_distances_Å": {"its H to the face's F": 2.38}, "bader_charge_of_the_bound_molecule_e": 0.05, "binding_energy_eV": {"r²SCAN+rVV10": -0.76, "rev-vdW-DF2": -0.67, "optB88-vdW": -0.99, "spread": "0.32 eV (42%)"}, "vibrations": "calculated", "desorption": {"log10_prefactor_per_second_at_250_C": 17.1, "log10_rate_constant_per_second": {"r²SCAN+rVV10": [9.3, 10.8, 11.8], "rev-vdW-DF2": [10.4, 11.7, 12.6], "optB88-vdW": [6.5, 8.6, 9.9], "spread": [3.9, 3.1, 2.7]}}}, "fastest_reaction_by_r²SCAN+rVV10_at_250_C": {"equation": "Ru(EtCp)₂ → C₁₄H₁₇Ru* + H*, by C–H scission", "doubts": ["Its top is the highest structure on the lowest way through all that DFT's search calculated, and may be no true saddle.", "Some of these results are doubtful; see the notes after them."], "sort": "scission of one of its C–H bonds", "lengths_at_its_top_Å": {"C–H, parting": 1.62, "H–F, forming": 0.97}, "bader_charge_of_the_gas's_atoms_at_its_end_e": 0.18, "barrier_eV": {"r²SCAN+rVV10": 3.78, "rev-vdW-DF2": 3.95, "optB88-vdW": 4.09, "spread": "0.31 eV (8%)"}, "top_eV": {"r²SCAN+rVV10": 3.02, "rev-vdW-DF2": 3.28, "optB88-vdW": 3.09, "spread": "0.26 eV (9%)"}, "reaction_energy_eV": {"r²SCAN+rVV10": 1.58, "rev-vdW-DF2": 1.71, "optB88-vdW": 1.53, "spread": "0.18 eV (11%)"}, "vibrations": "calculated", "log10_prefactor_per_second_at_250_C": 11.4, "notes_on_the_results": {"doubts": ["An approximate top stands in for its transition state, so its rate is rough."]}}, "log10_rate_of_the_fastest_reaction_per_site_per_second": {"r²SCAN+rVV10": [-38.2, -31.2, -26.7], "rev-vdW-DF2": [-41.3, -33.8, -28.7], "optB88-vdW": [-39.0, -31.9, -27.1], "spread": [3.1, 2.6, 2.0]}}, "SiOCH": {"cell": "1.45 nm², 109 atoms before the gas, 1×1 k-points and 540 eV", "whole_molecule": {"held_by": "no bond or hydrogen bond, going by distances", "shortest_distances_Å": {"its C to the face's H": 2.1}, "bader_charge_of_the_bound_molecule_e": 0.03, "binding_energy_eV": {"r²SCAN+rVV10": -0.84, "rev-vdW-DF2": -0.77, "optB88-vdW": -1.1, "HSE06-D3(BJ)": -0.97, "ωB97M-V": -0.9, "spread": "0.33 eV (39%)"}, "vibrations": "calculated", "desorption": {"log10_prefactor_per_second_at_250_C": 17.3, "log10_rate_constant_per_second": {"r²SCAN+rVV10": [8.6, 10.3, 11.4], "rev-vdW-DF2": [9.3, 10.9, 11.9], "optB88-vdW": [5.5, 7.8, 9.3], "HSE06-D3(BJ)": [7.0, 9.0, 10.3], "ωB97M-V": [7.8, 9.6, 10.8], "spread": [3.8, 3.1, 2.6]}}}, "fastest_reaction_by_r²SCAN+rVV10_at_250_C": {"equation": "O–H* + Ru(EtCp)₂ → O–Ru(EtCp)* + EtCpH", "doubts": ["Some of these results are doubtful; see the notes after them."], "sort": "exchange of its EtCp with the face's O–H", "lengths_at_its_top_Å": {"O–H, parting": 1.24, "H–C, forming": 1.35, "Ru–O, forming": 2.17}, "barrier_eV": {"r²SCAN+rVV10": 2.02, "rev-vdW-DF2": 1.98, "optB88-vdW": 1.91, "HSE06-D3(BJ)": 2.21, "ωB97M-V": 2.35, "spread": "0.44 eV (22%)"}, "top_eV": {"r²SCAN+rVV10": 1.18, "rev-vdW-DF2": 1.2, "optB88-vdW": 0.81, "HSE06-D3(BJ)": 1.24, "ωB97M-V": 1.44, "spread": "0.63 eV (53%)"}, "reaction_energy_with_the_by_product_in_the_gas_eV": {"r²SCAN+rVV10": 1.98, "rev-vdW-DF2": 1.89, "optB88-vdW": 1.57, "HSE06-D3(BJ)": 1.96, "ωB97M-V": 2.02, "spread": "0.45 eV (23%)"}, "desorption_barrier_of_the_by_product_eV": {"r²SCAN+rVV10": 1.73, "rev-vdW-DF2": 1.62, "optB88-vdW": 1.71, "HSE06-D3(BJ)": 1.57, "ωB97M-V": 1.57, "spread": "0.16 eV (9%)"}, "vibrations": "calculated", "log10_prefactor_per_second_at_250_C": 12.2, "notes_on_the_results": {"doubts": ["A stretch of its way has no located saddle, and a higher one may lie there."]}}, "log10_rate_of_the_fastest_reaction_per_site_per_second": {"r²SCAN+rVV10": [-18.6, -14.5, -11.5], "rev-vdW-DF2": [-17.8, -13.6, -10.9], "optB88-vdW": [-13.9, -10.6, -8.3], "HSE06-D3(BJ)": [-18.7, -14.3, -11.4], "ωB97M-V": [-19.5, -15.1, -12.5], "spread": [5.6, 4.5, 4.2]}}}, "co_reactant_on_the_clean_surface": {"F-covered TiN": {"cell": "0.93 nm², 108 atoms before the gas, 3×3 k-points and 570 eV", "whole_molecule": {"held_by": "no bond or hydrogen bond, going by distances", "shortest_distances_Å": {"its H to the face's F": 2.83}, "bader_charge_of_the_bound_molecule_e": 0.01, "binding_energy_eV": {"r²SCAN+rVV10": -0.04, "rev-vdW-DF2": -0.05, "optB88-vdW": -0.07, "spread": "0.03 eV"}, "vibrations": "calculated", "desorption": {"log10_prefactor_per_second_at_250_C": 11.3, "log10_rate_constant_per_second": {"r²SCAN+rVV10": [11.9, 11.8, 11.7], "rev-vdW-DF2": [11.9, 11.8, 11.7], "optB88-vdW": [11.6, 11.6, 11.5], "spread": [0.3, 0.2, 0.2]}}}, "fastest_reaction_by_r²SCAN+rVV10_at_250_C": {"equation": "F* + H₂ → H* + HF", "sort": "condensation of its H–H with the face's F", "lengths_at_its_top_Å": {"H–H, parting": 0.93, "H–F, forming": 1.21, "H–Ti, forming": 2.0}, "barrier_eV": {"r²SCAN+rVV10": 1.8, "rev-vdW-DF2": 1.88, "optB88-vdW": 1.95, "spread": "0.15 eV (8%)"}, "top_eV": {"r²SCAN+rVV10": 1.75, "optB88-vdW": 1.88}, "reaction_energy_with_the_by_product_in_the_gas_eV": {"r²SCAN+rVV10": 1.61, "rev-vdW-DF2": 1.5, "optB88-vdW": 1.61, "spread": "0.11 eV (7%)"}, "desorption_barrier_of_the_by_product_eV": "The products lie under 0.1 eV higher apart than where the path ended, which may be a strained state.", "vibrations": "calculated", "log10_prefactor_per_second_at_250_C": 8.8}, "log10_rate_of_the_fastest_reaction_per_site_per_second": {"r²SCAN+rVV10": [-17.8, -13.8, -11.0], "rev-vdW-DF2": [-18.8, -14.5, -11.6], "optB88-vdW": [-19.4, -15.0]}}}, "co_reactant_on_what_the_precursor_leaves_at_250_C": {"SiOCH": {"the_fragment": "It's the product of O–H* + Ru(EtCp)₂ → O–Ru(EtCp)* + EtCpH. The fragment is taken as given. By r²SCAN+rVV10 at 250 °C and 10 Pa it forms at 10^-14.5 s⁻¹ for each site. That first reaction has doubts of its own. An atom that is called the face's may be the fragment's.", "cell": "1.45 nm², 125 atoms before the gas, 1×1 k-points and 540 eV", "whole_molecule": {"held_by": "2 bonds between its H and the face's Ru", "shortest_distances_Å": {"its H to the face's Ru": 1.72}, "its_most_stretched_bond": "H–H, by 15%", "bader_charge_of_the_bound_molecule_e": -0.03, "binding_energy_eV": {"r²SCAN+rVV10": -0.53, "rev-vdW-DF2": -0.43, "optB88-vdW": -0.41, "HSE06-D3(BJ)": -0.53, "ωB97M-V": -0.49, "spread": "0.12 eV (23%)"}, "vibrations": "calculated", "desorption": {"log10_prefactor_per_second_at_250_C": 15.3, "log10_rate_constant_per_second": {"r²SCAN+rVV10": [10.1, 11.1, 11.8], "rev-vdW-DF2": [11.3, 12.1, 12.6], "optB88-vdW": [11.5, 12.2, 12.7], "HSE06-D3(BJ)": [10.1, 11.1, 11.8], "ωB97M-V": [10.6, 11.5, 12.1], "spread": [1.4, 1.1, 0.9]}}}, "fastest_reaction_by_r²SCAN+rVV10_at_250_C": {"equation": "Ru(EtCp)* + H₂ → RuH* + EtCpH", "doubts": ["Some of these results are doubtful; see the notes after them."], "sort": "transfer of its hydrogen to the fragment's EtCp", "lengths_at_its_top_Å": {"H–H, parting": 2.02, "H–C, forming": 1.5, "Ru–H, forming": 1.54}, "reaction_energy_with_the_by_product_in_the_gas_eV": {"r²SCAN+rVV10": 3.14, "rev-vdW-DF2": 3.48, "optB88-vdW": 3.49, "HSE06-D3(BJ)": 3.05, "ωB97M-V": 3.08, "spread": "0.44 eV (14%)"}, "the_same_with_the_product_settled_to_a_lower_form_which_the_rates_do_not_use_eV": {"r²SCAN+rVV10": 3.03, "rev-vdW-DF2": 3.35, "optB88-vdW": 3.36, "HSE06-D3(BJ)": 2.93, "ωB97M-V": 2.91, "spread": "0.45 eV (15%)"}, "desorption_barrier_of_the_by_product_eV": {"r²SCAN+rVV10": 3.23, "rev-vdW-DF2": 3.51, "optB88-vdW": 3.51, "HSE06-D3(BJ)": 3.06, "ωB97M-V": 2.91, "spread": "0.60 eV (19%)"}, "vibrations": "calculated", "log10_prefactor_per_second_at_250_C": 13.3, "notes_on_the_results": {"doubts": ["By r²SCAN+rVV10 at 250 °C its product mostly falls back, so its rate rests on the assumed further step, and would be higher if that is quicker.", "Another proposed path, which might be lower, came to nothing in DFT.", "The total spin changes on its way, and that crossing wasn't calculated."]}}, "other_reactions": [{"equation": "Ru(EtCp)* + H₂ → RuH(EtCp)* + H*, with that H on an atom that held the fragment", "doubts": ["Some of these results are doubtful; see the notes after them."], "r²SCAN+rVV10": {"reaction_energy_eV": 0.22}, "notes_on_the_results": {"doubts": ["At 250 °C its product mostly falls back.", "Its reaction energy is that of a lower form of the product, to which no way was calculated."]}}]}}, "comparison": {"about": "These are calculated steps on ideal slabs, and no forecast of whether or where a film grows, even where the methods agree. A rule that we built on such steps called 22 of 50 published cases of selective deposition rightly (44%), where always saying “no selectivity” gets 25. What follows comes from the same states as the rates above. The precursor's uptake is how often an empty site gains it for at least a second. Where the bound molecule stays that long, every collision is assumed to count, less any that a calculated saddle before that state turns back. Otherwise it's the collisions times the chance of its likeliest reaction that leaves its central atom there. It has a range where a product can fall back or carry that atom off, or where the whole molecule, if it ignored its neighbours, would fill most sites but leaves within a second, as the further step that uses that state up takes a second or no time. Where r²SCAN+rVV10 has a by-product leave within that second, its calculated exit is the further step, and gives no range.", "log10_of_the_precursor's_uptake_on_F-covered TiN_over_that_on_SiOCH": {"r²SCAN+rVV10": ["-23.5 to -19.6", -16.8, -15.2], "rev-vdW-DF2": ["-26.4 to -23.5", -20.2, -17.7], "optB88-vdW": ["-28.8 to -25.1", -21.3, -18.9], "spread": [5.5, 4.5, 3.7]}, "at_250_C": "By r²SCAN+rVV10, on F-covered TiN the precursor is taken up by reacting (Ru(EtCp)₂ → C₁₄H₁₇Ru* + H*, by C–H scission), at under 10^-10 s⁻¹. On F-covered TiN the top is approximate, so the rate is rough. On F-covered TiN that reaction may have an easier way than the one that is given, so the rate may be too low. On SiOCH the precursor is taken up by reacting (O–H* + Ru(EtCp)₂ → O–Ru(EtCp)* + EtCpH), at under 10^-10 s⁻¹. On SiOCH part of that reaction's way has no calculated top, so the rate may be too high. Its calculated uptake is at least tenfold faster on SiOCH by all 3 methods. It's under 10^-4 s⁻¹ on both by all 3 methods."}, "run_times": {"about": "Measured hours of all the calculations that this pair draws on, most of which other records share. A card is a GPU.", "programs": ["dft", "dft", "PET-MAD-S 1.6.0", "dft-python", "simple-dftd3 1.7"], "r²SCAN+rVV10": {"core_hours": 1647.5, "card_hours": 0.04}, "rev-vdW-DF2": {"core_hours": 37.97}, "optB88-vdW": {"core_hours": 42.04}, "HSE06-D3(BJ)": {"core_hours": 10.07, "card_hours": 0.12}, "ωB97M-V": {"core_hours": 32.08, "card_hours": 0.28}, "searches, and other runs": {"core_hours": 212.84, "card_hours": 0.11}}}